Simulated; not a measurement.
{"formula": "CuCdAlTe3", "space_group": "Cm", "property": "piezoelectric response", "method": {"name": "r²SCAN+rVV10, from the Berry phases and stresses of strained cells, the Born charges and the vibrations at Γ, at 0 K, with the response to a field in r²SCAN", "program": "dft", "known_error": "In our tests of r²SCAN on three crystals like wurtzite, d₃₃ was 2 to 20% from the measured one, and a soft crystal's coefficients, or those whose electrons' and atoms' parts largely cancel, can be much further off."}, "notes": ["The coefficients are the independent ones of one domain, in Voigt's notation, with x along a and y in the plane of a and b. e is for a held strain, and d for a free crystal.", "The values leave out spin–orbit coupling.", "The remaining notes are on the crystal's structure and ground state.", "r²SCAN+rVV10 puts Cu's and Ag's filled d levels too high, so such a compound's gap is typically 0.6 to 1.1 eV too narrow, and can close."], "caution": "Some of these results are doubtful; see the notes after them.", "values": {"largest_longitudinal_e_C_per_m2": 0.1, "largest_longitudinal_d_pC_per_N": 1.6, "largest_shear_d_pC_per_N": 2.4, "size_of_hydrostatic_d_pC_per_N": 0.5, "largest_longitudinal_g_mV_m_per_N": 17.1, "largest_thickness_coupling_k2_percent": 0.1, "largest_shear_thickness_coupling_k2_percent": 0.1, "largest_clamped_film_e31f_C_per_m2": 0.08, "largest_harvesting_figure_GPa": 0.1, "e_C_per_m2": {"e11": 0.1, "e12": -0.04, "e13": -0.01, "e15": -0.02, "e24": 0.01, "e26": -0.03, "e31": 0.01, "e32": 0.02, "e33": 0.03, "e35": -0.01}, "d_pC_per_N": {"d11": 1.5, "d12": -0.9, "d13": -0.3, "d15": -0.9, "d24": 0.0, "d26": -1.8, "d31": -0.1, "d32": 0.0, "d33": 0.5, "d35": -0.8}, "elastic_constants_GPa": {"C11": 89.6, "C12": 30.4, "C13": 37.8, "C22": 85.1, "C23": 39.7, "C33": 80.3, "C44": 25.3, "C55": 23.0, "C66": 15.2, "C15": -2.3, "C25": -6.4, "C35": 9.1, "C46": -5.8}}, "structure": {"cell": {"a": 14.451, "b": 4.342, "c": 6.21, "beta": 115.33}, "sites": [["Cu", "2a", 0, 0, 0], ["Cd", "2a", 0.3326, 0, 0.3168], ["Al", "2a", 0.6598, 0, 0.6341], ["Te", "2a", 0.1513, 0, 0.8802], ["Te", "2a", 0.5046, 0, 0.2199], ["Te", "2a", 0.8347, 0, 0.606]], "relaxed_in": "r²SCAN+rVV10", "starting_structure": "a calculated one, made by putting other elements into a structure from the Materials Project or the Crystallography Open Database and relaxing it with the learned potential PET-OMat"}, "ground_state": {"method": "r²SCAN+rVV10", "program": "dft", "energy_above_hull_meV_per_atom": 16, "magnetic_order": "none"}, "notes_on_the_results": {"notes": ["The longitudinal e is largest in size along (x, y, z) = (−1.00, 0.00, 0.08), at −0.10 C/m². Of that, +0.62 comes from the electrons with the atoms held, and −0.72 from the atoms' shifts.", "A plate's most nearly longitudinal thickness vibration has a coupling k² of up to 0.1%, with the plate's normal along (x, y, z) = (−1.00, 0.00, 0.06). Along it, the static permittivity with the cell held is 10.6, and the stiffness against stretching is 90 GPa. A shear thickness vibration's k² is up to 0.1%, with the normal along (x, y, z) = (0.88, 0.45, 0.12). Its motion is along (x, y, z) = (−0.32, 0.84, 0.44), with an e of 0.05 C/m² in size and a stiffness at zero field of 21.2 GPa. The static permittivity along that normal is 10.6.", "In a film that its substrate holds in the plane, the transverse coefficient e₃₁,f, which is the charge on its faces for a stretch in the plane, is up to 0.08 C/m² in size, with the film's normal along (x, y, z) = (−1.00, 0.00, 0.08). With that normal, e₃₁,f is +0.08 C/m² for a stretch along (x, y, z) = (0.00, 1.00, 0.00), against +0.05 for one across that. Of the +0.08, −0.50 comes from the electrons with the atoms held, and +0.58 from the atoms' shifts. The harvesting figure e₃₁,f²/ε is up to 0.1 GPa, with the normal along (x, y, z) = (−1.00, 0.00, 0.08), where the film's relative permittivity is 10.6.", "In size, the largest longitudinal d is 1.6 pC/N, along (x, y, z) = (−0.99, 0.00, 0.14). The largest voltage coefficient g of a plate with electrodes on its faces, which is d over the free crystal's permittivity, both along its normal, is 17.1 mV m/N, along (x, y, z) = (−0.99, 0.00, 0.14). The largest shear coefficient of any cut is 2.4 pC/N in size, with the field along (x, y, z) = (0.86, 0.50, 0.00), and the shear in a plane that contains the field. The hydrostatic coefficient, which is the polarisation that an equal pressure on all sides gives, is 0.5 pC/N in size.", "The electrons' and the atoms' parts largely cancel, so e and the figures that follow from it are rough."]}, "run_times": {"this_property": ["r²SCAN+rVV10 finite-difference Γ-point phonons with their ground state (6 atoms, 135 k-points): 48 s on 16 vCPUs (AMD EPYC).", "r²SCAN DFPT permittivity and Born charges with their ground state (6 atoms, 135 k-points, 135-point k-mesh for the density and further k-points of its own for the field's response): 32 s on 16 vCPUs (AMD EPYC).", "r²SCAN+rVV10 single point with Berry-phase polarisation, 9 runs (6 atoms, 968 k-points): 52 s to 1.7 min each on 16 vCPUs, summing to 11 min.", "Together these used 3.2 vCPU-hours."]}}